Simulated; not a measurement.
{"formula": "AlHCl4", "space_group": "C2/c", "property": "orbital make-up of the electronic states", "method": {"name": "r²SCAN+rVV10, with Löwdin's projections of the states", "program": "our DFT code", "known_error": "In our tests on 61 crystals, our DFT code and VASP agreed within 0.05 eV on a centre and 1 point on a share nine times in ten, but another choice of orbitals often changes a share by 10 to 60% of itself, and typically moves a centre by 0.1 eV, or by 0.3 for an early metal's d and 0.7 for a metal's p."}, "notes": ["Our DFT code projects the states on free atoms' orbitals, made orthogonal by Löwdin's method, and our own script averages over energy, so counts and shares are approximate.", "A shell's centre is the mean energy of the middle 80% of its filled states, over all its element's atoms, and its marks are the means around their 10% and 90% points. Its count includes its share of the bonds, so a formally empty shell has one too.", "Energies are from the valence-band top, and states are counted down to −12 eV, or −17 for Al 3p and Cl 3p. A shell may have gaps between its marks, so its centre is a mean and needn't be a level. Weight in a distant band can pull a mark far out, and the centre too.", "The shares of the highest filled and the lowest empty state are means over any states that are degenerate with them. Those within 0.3 eV can differ, since a flatter band nearby can outweigh that state.", "The remaining notes are on the crystal's structure and ground state.", "The gap of a halide in r²SCAN+rVV10 is typically 25 to 35% too narrow, by our tests."], "caution": "Some of these results are doubtful; see the notes after them.", "values": {"filled_shells": {"Al 3p": {"electrons_per_atom": 1.5, "centre_eV": null, "lower_mark_eV": null, "upper_mark_eV": -2.1}, "H 1s": {"electrons_per_atom": 0.5, "centre_eV": -5.19, "lower_mark_eV": -5.7, "upper_mark_eV": -3.7}, "Cl 3p": {"electrons_per_atom": 5.4, "centre_eV": -1.65, "lower_mark_eV": -4.4, "upper_mark_eV": -0.2}}, "shares_within_0.3_eV_of_the_valence_band_top_percent": {"Cl 3p": 99, "the rest": 1}, "shares_within_0.3_eV_of_the_conduction_band_bottom_percent": {"Cl 3p": 28, "Al 3p": 2, "the rest": 70}, "shares_of_the_highest_filled_state_percent": {"Cl 3p": 99, "the rest": 1}, "shares_of_the_lowest_empty_state_percent": {"Cl 3p": 27, "Al 3p": 1, "the rest": 71}}, "structure": {"cell": {"a": 5.587, "b": 16.635, "c": 5.945, "beta": 94.29}, "sites": [["Al", "4e", 0, 0.0522, 0.25], ["H", "4e", 0, 0.6446, 0.25], ["Cl", "8f", 0.2291, 0.0484, 0.5875], ["Cl", "8f", 0.2481, 0.1515, 0.1196]], "relaxed_in": "r²SCAN+rVV10", "starting_structure": "a calculated one from the Alexandria database"}, "ground_state": {"method": "r²SCAN+rVV10", "program": "our DFT code", "energy_above_hull_meV_per_atom": 61, "magnetic_order": "none"}, "notes_on_the_results": {"notes": ["Part of Al 3p lies far down, among the s bands, which pull its lower mark down to −14.6 eV, and can pull its centre too, which comes out at −7.92 eV, so neither is given as a value.", "The rest of the states lies in shells that aren't named, such as most elements' outer s, or in no orbital, as between the atoms. At the conduction-band bottom it is so large that the named shells are a poor description."]}, "run_times": {"this_property": ["Our DFT code, r²SCAN+rVV10 single point with density of states (12 atoms, 5×5×5 k-mesh, 1,210-point k-mesh for the density of states): 46 s on 16 vCPUs (Intel Xeon)."]}}